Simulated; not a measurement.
{"formula": "La6Cu2C", "space_group": "P2_1/c", "property": "pair of antisites", "of": {"defect": "Cu and La on each other's sites", "charge": 0}, "method": {"name": "r²SCAN supercell, relaxed in a fixed cell", "program": "dft", "known_error": "It wasn't checked against measurement; in our tests larger cells changed it by up to 0.52 eV, and may change it by more where the two atoms aren't neighbours or leave their sites."}, "notes": ["Two nearby atoms of unlike elements, from among Cu and La, were exchanged in a supercell of 54 atoms that repeats every 10.0 Å, and all atoms were relaxed in the fixed cell.", "An element's sites are numbered in the order in which the structure lists them."], "structure": {"cell": {"a": 6.831, "b": 7.332, "c": 12.463, "beta": 123.82}, "sites": [["La", "4e", 0.1177, 0.1987, 0.4417], ["La", "4e", 0.2437, 0.6838, 0.4374], ["La", "4e", 0.3647, 0.03, 0.2388], ["Cu", "4e", 0.2022, 0.0903, 0.7512], ["C", "2a", 0, 0, 0]], "relaxed_in": "r²SCAN", "starting_structure": "a calculated one from the Alexandria database"}, "values": {"energy_to_exchange_two_nearby_atoms_eV": 2.25}, "ground_state": {"method": "r²SCAN", "program": "dft", "energy_above_hull_meV_per_atom": 26, "magnetic_order": "none"}, "notes_on_the_results": {"notes": ["The cheapest pair that stays exchanged is Cu–La1 (3.66 Å), whose exchange takes 2.25 eV.", "The mean distance to the atoms that were nearest to each site goes from 3.05 to 3.32 Å with La on Cu's site (6 La, which end at 3.03 to 3.74 Å) and from 2.59 to 2.03 Å with Cu on La1's site (1 C). Those atoms are each site's nearest before the swap, and needn't be so afterwards. The distances that shorten by 0.4 Å or more, to under 3.6 Å, are 4 Cu–La from 3.66 to 3.17 Å, 1 Cu–Cu from 3.03 to 2.45 Å, 1 C–Cu from 2.59 to 2.03 Å and 1 Cu–La from 4.04 to 3.43 Å. In all, 3 Cu and 1 La move by 0.6 to 0.7 Å.", "It has a moment of 0.65 μB. A state with spin is lowest for the perfect supercell too, so its moment is unsure.", "Its cell has spin, and the perfect supercell too gains 0.01 eV by a weak, widely spread spin density, so it is set against that state. That gain is on the relaxation's coarser k-points, and either cell may have a lower pattern of spins, so it is rough. It doesn't show that the real crystal is magnetic. A learned potential (PET-OMat) gave DFT its first guesses, and found no other low minimum by pushing the atoms around this pair, leaving aside any in which it goes back. Also relaxed: Cu–La2 (3.68 Å), at the same energy; Cu–La3 (4.04 Å) from its first guess, 0.18 eV higher; Cu–La3 (4.04 Å) from a pushed guess, 0.21 eV higher. Part of that comparison is only on the relaxation's coarser k-points. Cu–La2 (2.96 Å), Cu–La1 (3.14 Å), Cu–La2 (3.09 Å), Cu–La1 (3.03 Å), Cu–La3 (3.02 Å) and Cu–La3 (3.03 Å) don't count, since on relaxing one of the two atoms goes back to its own site. But the exchange of Cu–La2 (2.96 Å) then leaves another defect, with an atom of Cu 3.1 Å from the nearest Cu site. That takes only about 0.9 eV, on the relaxation's k-points and with no further check, so the crystal may disorder more easily than its swap suggests."]}, "run_times": {"this_property": ["The learned potential PET-OMat, relaxations of a supercell with an antisite pair, 2 runs (54 atoms): 54 s (3 defect positions) and 59 s (6 defect positions) on 16 vCPUs (AMD EPYC).", "r²SCAN relaxation in a fixed cell, 21 runs (54 atoms, 12 k-points): from 87 s (6 steps) to 22 min (spin-polarised, 11 steps) on 16 vCPUs, summing to 3.3 h.", "r²SCAN single point, 24 runs: from 34 s (18 atoms, 36 k-points) to 29 min (54 atoms, 12 k-points, spin-polarised) on 16 vCPUs, summing to 4.7 h.", "r²SCAN single point, 2 runs (54 atoms, 100 k-points, spin-polarised): 30 to 41 min each on 32 vCPUs (Intel Xeon).", "r²SCAN single point (54 atoms, 12 k-points, spin-polarised): 61 min on 16 vCPUs (Intel Xeon).", "r²SCAN single point (54 atoms, 12 k-points): 2.2 min on 4 vCPUs (Intel Xeon).", "Together these used 184 vCPU-hours.", "Its runs, timed or not, include those on the perfect crystal."]}}